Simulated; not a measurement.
{"formula": "C10H12F6O6", "space_group": "P2_1/c", "property": "orbital make-up of the electronic states", "method": {"name": "r²SCAN+rVV10, with Löwdin's projections of the states", "program": "our DFT code", "known_error": "In our tests on 61 crystals, our DFT code and VASP agreed within 0.05 eV on a centre and 1 point on a share nine times in ten, but another choice of orbitals often changes a share by 10 to 60% of itself, and typically moves a centre by 0.1 eV, or by 0.3 for an early metal's d and 0.7 for a metal's p."}, "notes": ["Our DFT code projects the states on free atoms' orbitals, made orthogonal by Löwdin's method, and our own script averages over energy, so counts and shares are approximate.", "A shell's centre is the mean energy of the middle 80% of its filled states, over all its element's atoms, and its marks are the means around their 10% and 90% points. Its count includes its share of the bonds, so a formally empty shell has one too.", "What a shell has below the lowest energy that is counted, as in the 2s bands of N, O and F, is left out, so its count can be short.", "Energies are from the valence-band top, and states are counted down to −12 eV. A shell may have gaps between its marks, so its centre is a mean and needn't be a level. Weight in a distant band can pull a mark far out, and the centre too.", "The shares of the highest filled and the lowest empty state are means over any states that are degenerate with them. Those within 0.3 eV can differ, since a flatter band nearby can outweigh that state.", "The rest of the states lies in shells that aren't named, such as most elements' outer s, or in no orbital, as between the atoms.", "The remaining notes are on the crystal's structure and ground state.", "In a crystal of molecules, the gap in r²SCAN+rVV10 was typically 35 to 45% narrower than by G₀W₀ in our tests."], "values": {"filled_shells": {"C 2p": {"electrons_per_atom": 2.3, "centre_eV": -4.64, "lower_mark_eV": -8.5, "upper_mark_eV": -1.1}, "H 1s": {"electrons_per_atom": 0.7, "centre_eV": -4.1, "lower_mark_eV": -8.5, "upper_mark_eV": -0.8}, "O 2p": {"electrons_per_atom": 4.6, "centre_eV": -2.96, "lower_mark_eV": -7.3, "upper_mark_eV": -0.1}, "F 2p": {"electrons_per_atom": 5.3, "centre_eV": -4.84, "lower_mark_eV": -8.7, "upper_mark_eV": -3.0}}, "shares_within_0.3_eV_of_the_valence_band_top_percent": {"O 2p": 77, "C 2p": 13, "H 1s": 4, "F 2p": 3, "the rest": 3}, "shares_within_0.3_eV_of_the_conduction_band_bottom_percent": {"C 2p": 53, "O 2p": 34, "H 1s": 6, "the rest": 6}, "shares_of_the_highest_filled_state_percent": {"O 2p": 70, "C 2p": 16, "F 2p": 6, "H 1s": 4, "the rest": 4}, "shares_of_the_lowest_empty_state_percent": {"C 2p": 53, "O 2p": 34, "H 1s": 7, "F 2p": 1, "the rest": 6}}, "structure": {"cell": {"a": 6.997, "b": 4.917, "c": 17.996, "beta": 99.98}, "sites": [["C", "4e", 0.0758, 0.0191, 0.1089], ["C", "4e", 0.0927, 0.5324, 0.5276], ["C", "4e", 0.1697, 0.1075, 0.82], ["C", "4e", 0.3243, 0.1776, 0.3155], ["C", "4e", 0.4299, 0.0993, 0.3944], ["H", "4e", 0.028, 0.2254, 0.1187], ["H", "4e", 0.1337, 0.7448, 0.5215], ["H", "4e", 0.2117, 0.523, 0.6471], ["H", "4e", 0.2127, 0.0914, 0.015], ["H", "4e", 0.2509, -0.0057, 0.2902], ["H", "4e", 0.4773, 0.6239, 0.2454], ["O", "4e", 0.0686, 0.172, 0.8728], ["O", "4e", 0.1488, 0.5921, 0.2802], ["O", "4e", 0.4586, 0.2196, 0.7736], ["F", "4e", 0.3231, 0.5617, 0.9312], ["F", "4e", 0.4057, 0.037, 0.6102], ["F", "4e", 0.4801, 0.1789, 0.937]], "relaxed_in": "r²SCAN+rVV10", "starting_structure": "a measured one from the Crystallography Open Database"}, "ground_state": {"method": "r²SCAN+rVV10", "program": "our DFT code", "energy_above_hull_meV_per_atom": 234, "magnetic_order": "none"}, "notes_on_the_results": {"notes": ["The remaining notes are on the crystal's structure and ground state.", "Its volume ends 6% smaller than in the measured structure from which it began. The calculation leaves out thermal and zero-point expansion."]}, "run_times": {"this_property": ["Our DFT code, r²SCAN+rVV10 single point with density of states (68 atoms, 60 k-points, 352-point k-mesh for the density of states): 86 s on 16 vCPUs (AMD EPYC)."]}}